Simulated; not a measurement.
{"formula": "Ho2Ni3Si5", "space_group": "Ibam", "property": "orbital make-up of the electronic states", "method": {"name": "r²SCAN, with Löwdin's projections of the states", "program": "our DFT code", "known_error": "In our tests on 61 crystals, our DFT code and VASP agreed within 0.05 eV on a centre and 1 point on a share nine times in ten, but another choice of orbitals often changes a share by 10 to 60% of itself, and typically moves a centre by 0.1 eV, or by 0.3 for an early metal's d and 0.7 for a metal's p."}, "notes": ["Our DFT code projects the states on free atoms' orbitals, made orthogonal by Löwdin's method, and our own script averages over energy, so counts and shares are approximate.", "A shell's centre is the mean energy of the middle 80% of its filled states, over all its element's atoms, and its marks are the means around their 10% and 90% points. Its count includes its share of the bonds, so a formally empty shell has one too.", "Energies are from the Fermi level, and states are counted down to −12 eV, or −17 for Ho 5d and Si 3p. A shell may have gaps between its marks, so its centre is a mean and needn't be a level. Weight in a distant band can pull a mark far out, and the centre too.", "Densities of states are of both spins, and are converged to about 5%, except beside narrow peaks and in dips. Those at the Fermi level are averaged over about 0.1 eV, so beside a steep edge they take in its tail.", "The rest of the states lies in shells that aren't named, such as most elements' outer s, or in no orbital, as between the atoms. Most metals' empty p shells aren't projected on, so their neighbours' counts and shares take in part of that weight.", "The d shell of Ho is wide enough to take in part of the neighbours' states, so its weight in the filled states and at the Fermi level can be too high.", "The remaining notes are on the crystal's structure and ground state.", "Ho is calculated as trivalent, with its 4f electrons held in the core, so their moment and levels are left out. Its PAW file is pslibrary's, regenerated with an added f projector that was set by agreement with VASP."], "values": {"filled_shells": {"Ho 5d": {"electrons_per_atom": 2.5, "centre_eV": -3.42, "lower_mark_eV": -8.8, "upper_mark_eV": -0.7}, "Ni 3d": {"electrons_per_atom": 8.9, "centre_eV": -2.89, "lower_mark_eV": -4.5, "upper_mark_eV": -1.5}, "Si 3p": {"electrons_per_atom": 2.9, "centre_eV": -4.37, "lower_mark_eV": -8.7, "upper_mark_eV": -1.3}}, "states_at_the_fermi_level_per_eV_per_atom": 0.24, "mean_states_per_eV_per_atom_in_ranges_from_the_fermi_level": {"−1.5 to 0 eV": 0.39, "−0.3 to 0 eV": 0.27, "0 to 0.3 eV": 0.25, "0 to 1.5 eV": 0.28}, "shares_at_the_fermi_level_percent": {"Si 3p": 33, "Ni 3d": 31, "Ho 5d": 23, "the rest": 12}, "states_at_the_fermi_level_per_eV_per_atom_of_its_element": {"Ho 5d": 0.28, "Ni 3d": 0.25, "Si 3p": 0.16}}, "structure": {"cell": {"a": 9.522, "b": 11.009, "c": 5.605}, "sites": [["Ho", "8j", 0.2363, 0.369, 0], ["Ni", "4a", 0, 0, 0.25], ["Ni", "8j", 0.1136, 0.6339, 0], ["Si", "4b", 0.5, 0, 0.25], ["Si", "8g", 0, 0.235, 0.25], ["Si", "8j", 0.1514, 0.1076, 0]], "relaxed_in": "r²SCAN", "starting_structure": "a calculated one from the Materials Project"}, "ground_state": {"method": "r²SCAN", "program": "our DFT code", "energy_above_hull_meV_per_atom": 0, "magnetic_order_without_4f_moments": "none"}, "notes_on_the_results": {"notes": ["Within 1.5 eV of the Fermi level the density of states, per eV and atom and averaged over about 0.1 eV, is highest (0.58) at the lower end of that range. Within 1.5 eV of the Fermi level it is lowest (0.20) at −0.40 eV."]}, "run_times": {"this_property": ["Our DFT code, r²SCAN single point with density of states (20 atoms, 7×7×7 k-mesh, 13×13×13 k-mesh for the density of states): 86 s on 16 vCPUs (AMD EPYC)."]}}